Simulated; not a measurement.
{"formula": "Rb2TiTeO6", "space_group": "R3", "property": "effective masses", "method": {"name": "r²SCAN without spin–orbit coupling or phonons, as the bare bands' conductivity masses, averaged over each edge's carriers at 300 K", "program": "The DFT code and BoltzTraP2 26.3.1", "known_error": "We have no test on bands as narrow as its holes', whose masses depend strongly on the functional, and whose real carriers often hop as small polarons, while in our tests the electrons' masses of 12 semiconductors were 8% off HSE06's."}, "notes": ["A carrier's mass is the harmonic mean over directions.", "The distance to the next band is the least at one k-point, among the states within 0.1 eV of the edge.", "Values are capped at 50 mₑ. A heavier mass is only rough, and the interpolation's noise can make it far too light.", "The remaining notes are on the crystal's structure and ground state.", "The gap in r²SCAN is typically 20 to 30% too narrow, by our tests."], "values": {"electron_mass_mₑ": 0.99, "electron_masses_by_direction_mₑ": {"in the ab plane": 0.66, "along c": "over 50"}, "electron_density_of_states_mass_mₑ": 1.9, "effective_density_of_conduction_states_at_300_K_per_cm3": 6.5e+19, "conduction_bottom_at": "Γ", "distance_to_the_next_conduction_band_eV": 1.49, "hole_mass_mₑ": 14, "hole_masses_by_direction_mₑ": {"in the ab plane": 14, "along c": 15}, "hole_density_of_states_mass_mₑ": 15, "effective_density_of_valence_states_at_300_K_per_cm3": 1.5e+21, "valence_top_at": "Γ", "distance_to_the_next_valence_band_eV": 0.14}, "structure": {"cell": {"a": 5.356, "c": 19.239}, "sites": [["Rb", "3a", 0, 0, 0], ["Rb", "3a", 0, 0, 0.2756], ["Ti", "3a", 0, 0, 0.4733], ["Te", "3a", 0, 0, 0.8009], ["O", "9b", 0.0818, 0.3353, 0.4114], ["O", "9b", 0.0808, 0.7382, 0.5276]], "relaxed_in": "r²SCAN", "starting_structure": "a calculated one, made by putting other elements into a structure from the Materials Project or the Crystallography Open Database and relaxing it with the learned potential PET-OMat"}, "ground_state": {"method": "r²SCAN", "program": "dft", "energy_above_hull_meV_per_atom": 9, "magnetic_order": "none"}, "notes_on_the_results": {"notes": ["Electrons, whose edge lies at Γ: 0.66 mₑ in the ab plane and 63 along c, with a harmonic mean of 0.99. Their density-of-states mass, with all bands and valleys, is 1.89 mₑ. At the edge's own wavevector, the next band lies 1.58 eV higher. Among the states within 0.1 eV of the edge, that vertical distance falls to about 1.49 eV."]}, "run_times": {"this_property": ["r²SCAN single point with band energies (10 atoms, 81 k-points, bands at 56 k-points): 18 s on 4 vCPUs (Intel Xeon).", "r²SCAN single point with band energies, 4 runs (10 atoms, 81 k-points): from 7 s (bands at 205 k-points) to 19 s (bands at 320 k-points) on 16 vCPUs, summing to 60 s.", "BoltzTraP2, band interpolation and Boltzmann transport (10 atoms, 5 bands, 464 irreducible k-points): 6 s on 4 vCPUs (AMD EPYC).", "Together these used 18 vCPU-minutes."]}}